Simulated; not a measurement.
{"formula": "Ba6As2PTe", "space_group": "P2_1/c", "property": "electric field gradients and quadrupole couplings", "method": {"name": "r²SCAN+rVV10", "program": "dft", "known_error": "In our tests on 74 crystals, none a known magnet or with a U, 83 quadrupole couplings lay typically 10% from the measured ones, but small ones can be far off, and in four salts with nearly degenerate d orbitals Fe's Mössbauer splittings were mostly 1.6 to 3 times too large."}, "notes": ["The gradients are for atoms at rest. Vzz is the tensor's principal value of largest size. A coupling is the size of eQVzz/h, for the isotope's tabulated quadrupole moment Q (Stone, IAEA, INDC(NDS)-0833, 2021). A site's number counts its element's sites in the structure's order.", "Spin–orbit coupling is left out, which can move the gradients at and beside Te. In our tests it moved some heavy elements' by next to nothing, and Bi's in Bi₂Se₃ by over half.", "At Ba1, Ba2, Ba3, P and Te, a coarser mesh of k-points may change the gradient by up to a quarter, or by 0.04 × 10²¹ V/m² where it is small.", "The gradients are those of the magnetic state, whose order, uneven filling of the orbitals or slight distortion can give a site a gradient or an asymmetry that the structure's symmetry forbids. Where it makes a site's atoms differ, the largest is given. An NQR line leaves out the hyperfine field of that order, which would split it."], "caution": "Some of these results are doubtful; see the notes after them.", "structure": {"cell": {"a": 7.944, "b": 8.794, "c": 14.255, "beta": 123.06}, "sites": [["Ba", "4e", 0.0814, 0.1955, 0.4166], ["Ba", "4e", 0.2185, 0.676, 0.4104], ["Ba", "4e", 0.4019, 0.0703, 0.2368], ["As", "4e", 0.1963, 0.0998, 0.7451], ["P", "2a", 0, 0, 0], ["Te", "2d", 0.5, 0, 0.5]], "relaxed_in": "r²SCAN+rVV10", "starting_structure": "a calculated one from the Alexandria database"}, "values": {"sites": {"Ba1": {"Vzz_1e21_V_per_m2": -16.3, "asymmetry": 0.29, "isotope": "137Ba", "quadrupole_coupling_size_MHz": 92.9, "highest_NQR_line_MHz": 47.1}, "Ba2": {"Vzz_1e21_V_per_m2": -11.3, "asymmetry": 0.81, "isotope": "137Ba", "quadrupole_coupling_size_MHz": 64.5, "highest_NQR_line_MHz": 35.7}, "Ba3": {"Vzz_1e21_V_per_m2": 13.3, "asymmetry": 0.54, "isotope": "137Ba", "quadrupole_coupling_size_MHz": 75.7, "highest_NQR_line_MHz": 39.7}, "As": {"Vzz_1e21_V_per_m2": -4.84, "asymmetry": 0.96, "Vzz_axis": "at 33° to its shortest bond (to Ba)", "isotope": "75As", "quadrupole_coupling_size_MHz": 36.4, "highest_NQR_line_MHz": 20.8}, "P": {"Vzz_1e21_V_per_m2": 2.4, "asymmetry": 0.38}, "Te": {"Vzz_1e21_V_per_m2": 7.61, "asymmetry": 0.78}}}, "ground_state": {"method": "r²SCAN+rVV10", "program": "dft", "energy_above_hull_meV_per_atom": 125, "magnetic_order": "ferromagnetic", "kind_of_order_is_decided_in_this_method": false}, "notes_on_the_results": {"notes": ["By Löwdin's projections, As's p orbital along the axis of Vzz holds 1.36 electrons, and the two across it 1.34 each on average. These counts move charge from anions to cations, so they compare only between sites with like neighbours, and to about 0.03 electron. In our tests an imbalance of under 0.2 electron followed the gradient poorly.", "Where the asymmetry is near 1, Vzz's sign and axis say little.", "The remaining notes are on the crystal's structure and ground state.", "The magnetic order is undecided, since a rougher run with opposed spins, which are slight within the atomic spheres, ended near or below parallel spins and wasn't followed up. DFT often gives a metal weak moments that the real one lacks, so this one's may not be real."]}, "run_times": {"this_property": ["r²SCAN+rVV10 single point with electric field gradients, 2 runs (20 atoms, spin-polarised): 3.5 min (120 k-points) and 6.0 min (252 k-points) on 16 vCPUs (Intel Xeon).", "r²SCAN+rVV10 single point (20 atoms, 120 k-points, spin-polarised): 4.4 min on 16 vCPUs (Intel Xeon).", "Together these used 3.7 vCPU-hours."]}}